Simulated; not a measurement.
{"formula": "Sc6MgMn2", "space_group": "Immm", "property": "electric field gradients and quadrupole couplings", "method": {"name": "r²SCAN", "program": "dft", "known_error": "In our tests on 74 crystals, none a known magnet or with a U, 83 quadrupole couplings lay typically 10% from the measured ones, but small ones can be far off, and in four salts with nearly degenerate d orbitals Fe's Mössbauer splittings were mostly 1.6 to 3 times too large."}, "notes": ["The gradients are for atoms at rest. Vzz is the tensor's principal value of largest size. A coupling is the size of eQVzz/h, for the isotope's tabulated quadrupole moment Q (Stone, IAEA, INDC(NDS)-0833, 2021). A site's number counts its element's sites in the structure's order.", "The remaining notes are on the crystal's structure and ground state.", "r²SCAN can give a metal moments that are too large, or that the real one lacks, and can choose the wrong order."], "caution": "Some of these results are doubtful; see the notes after them.", "structure": {"cell": {"a": 9.415, "b": 8.977, "c": 9.528}, "sites": [["Sc", "8l", 0, 0.2107, 0.2476], ["Sc", "8m", 0.2902, 0, 0.3142], ["Sc", "8n", 0.2743, 0.187, 0], ["Mg", "2a", 0, 0, 0], ["Mg", "2c", 0.5, 0.5, 0], ["Mn", "4g", 0, 0.3558, 0], ["Mn", "4j", 0.5, 0, 0.1204]], "relaxed_in": "r²SCAN", "starting_structure": "a calculated one from the Alexandria database"}, "values": {"sites": {"Sc1": {"Vzz_1e21_V_per_m2": -2.23, "asymmetry": 0.2, "isotope": "45Sc", "quadrupole_coupling_size_MHz": 11.9, "highest_NQR_line_MHz": 2.54}, "Sc2": {"Vzz_1e21_V_per_m2": -1.07, "asymmetry": 0.84, "Vzz_axis": "at 53° to its shortest bond (to Mn)", "isotope": "45Sc", "quadrupole_coupling_size_MHz": 5.7, "highest_NQR_line_MHz": 1.13}, "Sc3": {"Vzz_1e21_V_per_m2": -3.0, "asymmetry": 0.26, "Vzz_axis": "towards a neighbouring Mn", "isotope": "45Sc", "quadrupole_coupling_size_MHz": 15.9, "highest_NQR_line_MHz": 3.39}, "Mg1": {"Vzz_1e21_V_per_m2": 0.78, "asymmetry": 0.54, "isotope": "25Mg", "quadrupole_coupling_size_MHz": 3.73, "highest_NQR_line_MHz": 1.07}, "Mg2": {"Vzz_1e21_V_per_m2": 0.8, "asymmetry": 0.12, "isotope": "25Mg", "quadrupole_coupling_size_MHz": 3.85, "highest_NQR_line_MHz": 1.15}, "Mn1": {"Vzz_1e21_V_per_m2": 5.27, "asymmetry": 0.38, "isotope": "55Mn", "quadrupole_coupling_size_MHz": 42.1, "highest_NQR_line_MHz": 12.3}, "Mn2": {"Vzz_1e21_V_per_m2": 5.13, "asymmetry": 0.25, "isotope": "55Mn", "quadrupole_coupling_size_MHz": 41.0, "highest_NQR_line_MHz": 12.1}}}, "ground_state": {"method": "r²SCAN", "program": "dft", "energy_above_hull_meV_per_atom": 72, "magnetic_order": "antiferromagnetic", "kind_of_order_is_decided_in_this_method": false}, "notes_on_the_results": {"notes": ["At Mg1, Mg2, Mn1 and Mn2, a coarser mesh of k-points may change the gradient by up to a quarter, or by 0.04 × 10²¹ V/m² where it is small.", "The gradients are those of the magnetic state, whose order, uneven filling of the orbitals or slight distortion can give a site a gradient or an asymmetry that the structure's symmetry forbids. Where it makes a site's atoms differ, the largest is given. Vzz runs from −2.23 to −1.97 at Sc1. An NQR line leaves out the hyperfine field of that order, which would split it.", "Where the asymmetry is near 1, Vzz's sign and axis say little.", "The remaining notes are on the crystal's structure and ground state.", "The magnetic order is undecided, since the lowest states are too close to rank with confidence.", "In its magnetic order, a distortion strains the crystal by up to 0.3% and shifts atoms by up to 0.07 Å, which is averaged out in the structure that is given."]}, "run_times": {"this_property": ["r²SCAN single point with electric field gradients, 2 runs (36 atoms, spin-polarised): 73 s (75 k-points) and 1.9 min (128 k-points) on 16 vCPUs (AMD EPYC)."]}}